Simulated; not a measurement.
{"material": "A free film of polar orthorhombic (Pca2₁) ZrO2 with (100) faces, 6 layers of cations thick, in a 1×2 cell, at its crystal's own lattice, bare, doped with 1 × (2 Sm for Zr and 1 O vacancy) in the cell", "series": ["A free film of polar orthorhombic (Pca2₁) ZrO2 with (100) faces, 6 layers of cations thick, in a 1×2 cell, at its crystal's own lattice, bare, doped with 1 × (a dopant's neutral group) in the cell. What changes is the dopant.", "A free film of ZrO2, 6 layers of cations thick, with 4 in each, at its crystal's own lattice, doped with 1 × (2 Sm for Zr and 1 O vacancy) in the cell. What changes is the phase and its face.", "A free film of a compound in the phase polar orthorhombic (Pca2₁) with (100) faces, 6 layers of cations thick, in a 1×2 cell, at its crystal's own lattice, bare, doped with 1 × (2 Sm for the host's cation and 1 O vacancy) in the cell. What changes is the compound."], "method": "Plane-wave PAW DFT in VASP 6.6.1, with static nuclei and a 600 eV cutoff, on a neutral periodic film of Zr22Sm2O47 with 14 Å of vacuum and a dipole correction. It was cut from the crystal's r²SCAN+rVV10 structure (indexed on a cell of 5.273, 5.062 and 5.085 Å at 90.0°, 90.0° and 90.0°), with a face of 5.062 × 10.169 Å at 90.0°. The 4f shell of Sm is held in the core. Energies are on a 2×1 k-mesh that is shifted off Γ. Levels are on a 2×1 one with Γ, which can miss a band's edge, and so are HSE06's energies, as differences from r²SCAN+rVV10's. One-shot HSE06 is HSE06's energy and levels on r²SCAN+rVV10's orbitals, without self-consistency. There is no vibrational energy, substrate or electrode. The cell has 24 cation sites, 4 in each layer, so the dopants aren't dilute. At each depth the learned potential PET-MAD, with an electrostatic term of ours, searched their sites and surroundings, from the undoped film's r²SCAN+rVV10 structure. The dopants stay in the named layers of cations, or for an anion beside them, and anything that only balances their charge may lie about a layer further. The middle is only 2 layers under a face's, so it isn't the bulk. It is both central layers, which dopants may share, so the sign of the vacuum's step there can depend on which the search took. r²SCAN+rVV10 relaxed the lowest few, with every atom free and steps from PET-MAD, and the other functionals' values are single points on the lowest that keeps the phase, or failing that the lowest. For the solution energy the undoped film takes up 2 cations of bixbyite Sm2O3 and gives off 2 cations of monoclinic ZrO2. By our own mark, a doped film keeps its phase if the bonds of the half of its cations that lie furthest from the dopants are, as vectors, within 0.16 Å of the undoped film's on average.", "known_errors": ["r²SCAN+rVV10's segregation energies, against 4 estimated from annealed surfaces (Y in ZrO2 and Al2O3, Ca in MgO and Mg in Al2O3): 143% off on average (our mark is 50%), and 3 are too large in size; 4 of 4 have the right sign. This missed our marks. Their trends across dopants, and the solution energies, are unchecked.", "The crystals' ionisation energies in HSE06, one-shot or self-consistent, against 9 from photoemission on oxides and GaN: 7% off on average (our mark is 10%), and 3 are too large in size; the changes between them are 71% off (mark 50%), and 24 of 27 go the right way. This missed our marks.", "A search with twice the effort, from another seed, found a lower form, by over 0.05 eV a cell, in 3 of 35 of the dopants' depths that keep their phase. The largest gain was 1.05 eV a cell, or 70% of their mean solution energy.", "In PBEsol, Quantum ESPRESSO's energies for each area differ from VASP's by 1.1% on average, in 82 of our bare films.", "On average over the 319 of our bare ZrO2 films that had both, one-shot HSE06 differs from self-consistent HSE06 by 0.2% in the energy for each area, +0.05 eV (+0.6%) in the ionisation energy and +0.12 eV (+2.4%) in the gap.", "A dopant's own empty level may be further off. One-shot gaps are wider than self-consistent ones by 10% in TiO2, 32% in CeO2, and within 5% of them in our other compounds that had both.", "A doped film often has several nearly tied forms, and which is lowest can change the vacuum's step by 1 eV, or as much as its whole size."], "doubts": ["Some of these results are doubtful; see the notes after them."], "thickness_at_the_crystal's_density_nm": 1.58, "segregation_energy_eV_per_Sm": {"about": "The film's energy with the dopants there, over that with them in its middle.", "in the top layer": {"r²SCAN+rVV10": -0.713, "r²SCAN": -0.657, "PBEsol": -0.619, "LDA": -0.721, "one-shot HSE06": -0.599, "methods_agree_on_the_sign": "yes"}, "in the second layer": {"r²SCAN+rVV10": -0.683, "r²SCAN": -0.694, "PBEsol": -0.725, "LDA": -0.715, "one-shot HSE06": -0.727, "methods_agree_on_the_sign": "yes"}}, "about_the_edges": "Against the vacuum beside each face. The film's own edges are its last filled and first empty levels, wherever in the film they lie.", "the_undoped_film's_own_edges_eV": {"r²SCAN+rVV10": {"top": {"ionisation_energy": 7.57, "electron_affinity": 3.57}, "bottom": {"ionisation_energy": 7.57, "electron_affinity": 3.57}, "gap": 4.01}, "one-shot HSE06": {"top": {"ionisation_energy": 8.34, "electron_affinity": 3.12}, "bottom": {"ionisation_energy": 8.34, "electron_affinity": 3.12}, "gap": 5.21}}, "about_the_sites": "Coordinations are Hoppe's effective ones, with their weighted bond lengths, and charges are Bader's. A vacancy's place is the undoped film's O site that is left over when the others are paired with the doped film's anions. Those often move so that two or more sites share the vacancy, and another of them, a few Å away, could then as well have been given.", "with_the_dopants": {"in the top layer": {"search": "PET-MAD relaxed 807 starts, of which 138 left the phase, and r²SCAN+rVV10 relaxed 4. Of PET-MAD's starts, 11 came from the forms that like dopants or hosts take. The others ended -0.20 (out of the phase), +0.01 and +0.07 eV from this one.", "r²SCAN+rVV10_change_in_the_bonds_far_from_them_A": 0.02, "that_change_in_each_layer_from_the_top_A": [0.8, 0.39, 0.14, 0.04, 0.02, 0.01], "solution_energy_eV_per_Sm": {"r²SCAN+rVV10": 0.036, "r²SCAN": 0.115, "PBEsol": 0.007, "LDA": -0.187, "one-shot HSE06": 0.102, "methods_agree_on_the_sign": "no"}, "change_from_the_undoped_film_in_the_top's_vacuum_over_the_bottom's_eV": {"r²SCAN+rVV10": -1.41, "r²SCAN": -1.41, "PBEsol": -1.34, "LDA": -1.33}, "the_film's_own_edges_eV": {"r²SCAN+rVV10": {"top": {"ionisation_energy": 6.18, "electron_affinity": 2.16}, "bottom": {"ionisation_energy": 7.58, "electron_affinity": 3.57}, "gap": 4.01}, "one-shot HSE06": {"top": {"ionisation_energy": 6.94, "electron_affinity": 1.99}, "bottom": {"ionisation_energy": 8.35, "electron_affinity": 3.4}, "gap": 4.95}}, "r²SCAN+rVV10_sites": [{"what": "Sm", "depth_under_the_top_layer_A": -0.3, "coordination": 4.4, "bond_A": 2.28, "bader_charge_e": 2.1}, {"what": "Sm", "depth_under_the_top_layer_A": -0.13, "distances_to_those_before_A": [3.84], "coordination": 4.9, "bond_A": 2.267, "bader_charge_e": 2.11}, {"what": "O vacancy", "depth_under_the_top_layer_A": -1.04, "distances_to_those_before_A": [2.48, 2.35]}]}, "in the second layer": {"search": "PET-MAD relaxed 809 starts, of which 183 left the phase, and r²SCAN+rVV10 relaxed 5. Of PET-MAD's starts, 13 came from the forms that like dopants or hosts take. The others ended +1.01 (out of the phase), +1.02, +1.10 and +1.39 eV from this one.", "r²SCAN+rVV10_change_in_the_bonds_far_from_them_A": 0.02, "that_change_in_each_layer_from_the_top_A": [0.99, 0.54, 0.11, 0.04, 0.01, 0.01], "solution_energy_eV_per_Sm": {"r²SCAN+rVV10": 0.066, "r²SCAN": 0.078, "PBEsol": -0.1, "LDA": -0.182, "one-shot HSE06": -0.025, "methods_agree_on_the_sign": "no"}, "change_from_the_undoped_film_in_the_top's_vacuum_over_the_bottom's_eV": {"r²SCAN+rVV10": -0.05, "r²SCAN": -0.05, "PBEsol": -0.04, "LDA": -0.04}, "the_film's_own_edges_eV": {"r²SCAN+rVV10": {"top": {"ionisation_energy": 7.54, "electron_affinity": 3.53}, "bottom": {"ionisation_energy": 7.59, "electron_affinity": 3.57}, "gap": 4.01}, "one-shot HSE06": {"top": {"ionisation_energy": 8.3, "electron_affinity": 3.08}, "bottom": {"ionisation_energy": 8.35, "electron_affinity": 3.13}, "gap": 5.22}}, "r²SCAN+rVV10_sites": [{"what": "Sm", "depth_under_the_top_layer_A": 2.44, "coordination": 6.7, "bond_A": 2.351, "bader_charge_e": 2.18}, {"what": "Sm", "depth_under_the_top_layer_A": 2.61, "distances_to_those_before_A": [4.77], "coordination": 5.7, "bond_A": 2.329, "bader_charge_e": 2.13}, {"what": "O vacancy", "depth_under_the_top_layer_A": 1.12, "distances_to_those_before_A": [4.22, 2.39]}]}, "in the middle": {"search": "PET-MAD relaxed 831 starts, of which 515 left the phase, and r²SCAN+rVV10 relaxed 5. Of PET-MAD's starts, 14 came from the forms that like dopants or hosts take. The others ended -0.49 (out of the phase), -0.48 (out of the phase), -0.23 (out of the phase) and +0.00 eV from this one.", "r²SCAN+rVV10_change_in_the_bonds_far_from_them_A": 0.13, "that_change_in_each_layer_from_the_top_A": [0.35, 0.42, 0.39, 0.15, 0.05, 0.02], "solution_energy_eV_per_Sm": {"r²SCAN+rVV10": 0.749, "r²SCAN": 0.772, "PBEsol": 0.625, "LDA": 0.534, "one-shot HSE06": 0.702, "methods_agree_on_the_sign": "yes"}, "change_from_the_undoped_film_in_the_top's_vacuum_over_the_bottom's_eV": {"r²SCAN+rVV10": -0.36, "r²SCAN": -0.36, "PBEsol": -0.33, "LDA": -0.33}, "the_film's_own_edges_eV": {"r²SCAN+rVV10": {"top": {"ionisation_energy": 7.22, "electron_affinity": 3.53}, "bottom": {"ionisation_energy": 7.58, "electron_affinity": 3.89}, "gap": 3.69}, "one-shot HSE06": {"top": {"ionisation_energy": 7.99, "electron_affinity": 3.09}, "bottom": {"ionisation_energy": 8.35, "electron_affinity": 3.45}, "gap": 4.9}}, "r²SCAN+rVV10_sites": [{"what": "Sm", "depth_under_the_top_layer_A": 5.47, "coordination": 6.5, "bond_A": 2.306, "bader_charge_e": 2.11}, {"what": "Sm", "depth_under_the_top_layer_A": 5.38, "distances_to_those_before_A": [3.68], "coordination": 5.7, "bond_A": 2.29, "bader_charge_e": 2.09}, {"what": "O vacancy", "depth_under_the_top_layer_A": 4.25, "distances_to_those_before_A": [2.36, 2.03]}]}}, "r²SCAN+rVV10_structure_with_the_dopants_in_the_top_layer": {"cell_A": [[5.062, 0.0, 0.0], [0.0, 10.169, 0.0], [0.0, 0.0, 29.5]], "fractional_positions": {"O": "0.9048 0.7814 0.7623; 0.2216 0.2876 0.7529; 0.6536 0.0864 0.7455; 0.8591 0.5258 0.7061; 0.1158 0.9808 0.6983; 0.4950 0.7734 0.6885; 0.5379 0.2701 0.6711; 0.3886 0.5198 0.6699; 0.0272 0.2471 0.6675; 0.9865 0.7614 0.6663; 0.5637 0.0116 0.6619; 0.9955 0.5280 0.6078; 0.0666 0.0360 0.6068; 0.5224 0.7489 0.5974; 0.4826 0.2529 0.5861; 0.4874 0.4979 0.5815; 0.5270 0.0020 0.5775; 0.9877 0.2728 0.5740; 0.0433 0.7931 0.5731; 0.9224 0.5399 0.5178; 0.9244 0.0346 0.5158; 0.4492 0.7426 0.5056; 0.4406 0.2446 0.5008; 0.4508 0.4931 0.4906; 0.4506 0.9932 0.4906; 0.9273 0.7850 0.4807; 0.9224 0.2878 0.4802; 0.0283 0.5347 0.4267; 0.0315 0.0349 0.4260; 0.5055 0.7436 0.4155; 0.5102 0.2433 0.4134; 0.5043 0.9927 0.4000; 0.5012 0.4926 0.3997; 0.0278 0.7826 0.3903; 0.0301 0.2823 0.3895; 0.9365 0.5252 0.3354; 0.9378 0.0247 0.3349; 0.4586 0.7419 0.3271; 0.4572 0.2421 0.3259; 0.4602 0.9910 0.3063; 0.4601 0.4906 0.3061; 0.9420 0.7687 0.3001; 0.9408 0.2690 0.2995; 0.9791 0.5024 0.2432; 0.9790 0.0018 0.2430; 0.4710 0.7395 0.2385; 0.4709 0.2387 0.2377", "Sm": "0.8064 0.3276 0.7318; 0.1932 0.6522 0.7261", "Zr": "0.7714 0.9031 0.7179; 0.3252 0.1421 0.7109; 0.7059 0.6203 0.6447; 0.2735 0.8794 0.6335; 0.2513 0.3795 0.6278; 0.7521 0.1485 0.6236; 0.2292 0.6266 0.5506; 0.2445 0.1151 0.5453; 0.7208 0.8645 0.5394; 0.7019 0.3732 0.5363; 0.7151 0.6186 0.4580; 0.7159 0.1180 0.4572; 0.2409 0.8672 0.4485; 0.2426 0.3662 0.4472; 0.2348 0.6183 0.3671; 0.2382 0.1176 0.3665; 0.7173 0.8667 0.3585; 0.7154 0.3661 0.3581; 0.7207 0.6200 0.2747; 0.7201 0.1201 0.2742; 0.2328 0.8653 0.2699; 0.2340 0.3647 0.2695"}}, "notes_on_the_results": {"doubts": ["The film with the dopants in the top layer is only metastable. Another, in which the bonds far from them change by 0.44 Å, lies 0.20 eV a cell lower in r²SCAN+rVV10. No barrier towards the lower film was calculated, so this one may only rest on a shoulder on the way there.", "PET-MAD hasn't shown that the film with the dopants in the second layer returns to its phase with the host's own atoms put back, so its values may include a lasting rearrangement of the host.", "The film with the dopants in the middle is only metastable. Another, in which the bonds far from them change by 0.29 Å, lies 0.49 eV a cell lower in r²SCAN+rVV10. No barrier towards the lower film was calculated, so this one may only rest on a shoulder on the way there.", "With the dopants in the middle, the bonds of a face's layer change by 0.35 Å, though the film passes our mark, so the values that count from it include that rearrangement.", "The undoped film may have such a lower form too, whether or not its own record has found one, so this doesn't show that the dopants cause it."]}, "run_times": ["a crystal's r²SCAN+rVV10 relaxation in VASP, with steps from PET-MAD, 10 runs (12 to 24 atoms): 274 to 1,537 s each on 16 vCPUs (AMD EPYC, Intel Xeon).", "a search of the faces with the learned potential PET-MAD, 4 runs (36 to 72 atoms): 157 to 364 s each on 16 vCPUs (AMD EPYC, Intel Xeon).", "a film's r²SCAN+rVV10 relaxation in VASP, with steps from PET-MAD, 25 runs (36 to 72 atoms): 616 to 2,649 s each on 16 vCPUs (AMD EPYC, Intel Xeon).", "a crystal's r²SCAN+rVV10 relaxation in VASP, with steps from PET-MAD, 2 runs (12 atoms): 330 to 446 s each on 8 vCPUs (Intel Xeon).", "a search of the dopants' sites with the learned potential PET-MAD, 12 runs (71 atoms): 279 to 678 s each on 32 vCPUs (AMD EPYC, Intel Xeon).", "a search of the dopants' sites with the learned potential PET-MAD, 8 runs (71 atoms): 19 to 189 s each on 8 vCPUs (AMD EPYC, Intel Xeon).", "a film's single points in VASP, in r²SCAN+rVV10, r²SCAN, PBEsol and the LDA, with Bader's charges by critic2, 4 runs (71 to 72 atoms): 1,405 to 1,778 s each on 16 vCPUs (AMD EPYC, Intel Xeon).", "a film's one-shot HSE06 single point in VASP, after one in r²SCAN+rVV10, 4 runs (71 to 72 atoms): 944 to 1,389 s each on 16 vCPUs (AMD EPYC).", "a crystal's single points in VASP, in r²SCAN+rVV10, r²SCAN, PBEsol and the LDA, with Bader's charges by critic2 (24 atoms): 497 s on 8 vCPUs (AMD EPYC).", "a crystal's one-shot HSE06 single point in VASP, after one in r²SCAN+rVV10, 2 runs (24 to 40 atoms): 267 to 706 s each on 16 vCPUs (AMD EPYC, Intel Xeon).", "a crystal's r²SCAN+rVV10 relaxation in VASP, with steps from PET-MAD (40 atoms): 1,708 s on 32 vCPUs (AMD EPYC).", "a crystal's single points in VASP, in r²SCAN+rVV10, r²SCAN, PBEsol and the LDA, with Bader's charges by critic2 (40 atoms): 703 s on 32 vCPUs (Intel Xeon).", "a crystal's single points in VASP, in r²SCAN+rVV10, r²SCAN, PBEsol and the LDA, with Bader's charges by critic2 (12 atoms): 179 s on 16 vCPUs (AMD EPYC).", "a crystal's one-shot HSE06 single point in VASP, after one in r²SCAN+rVV10 (12 atoms): 197 s on 8 vCPUs (AMD EPYC)."]}